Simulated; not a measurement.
{"formula": "Mg2SeS", "space_group": "P3m1", "property": "point defect", "of": {"defect": "interstitial H"}, "method": {"name": "r²SCAN supercell at one k-point, searched from several starting structures in PBEsol, corrected for its size, and set against HSE06's band edges", "program": "VASP 6.6.1, with our DFT code for the band edges and the permittivity, and pydefect 0.10.1 for the correction", "known_error": "Hydrogen's levels were 0.07 eV from measured ones on average in eight semiconductors, though in wide gaps it came out deep where a shallow state is also seen; formation energies were 0.5 eV off for Schottky and Frenkel pairs, nearly all in halides, and a like calculation of neutral oxygen vacancies was 0.8 eV off."}, "notes": ["Charges from +1 to −1 were calculated, in a supercell of 48 atoms whose images lie 10.6 Å apart. There, at one mean-value k-point, away from Γ, VASP relaxed eleven defect structures with PBEsol, and then, with r²SCAN, the best at each charge that the defect held. A relaxation stops, often at its first step in the second functional, once it is predicted to gain under 4 meV more in the first or 8 meV in the second, and that gain is counted. One that runs out of steps may have up to 50 meV left. The size correction (after Kumagai and Oba) uses a static permittivity of 6.4 to 7.0 by axis.", "Aligned by the mean electrostatic potential, HSE06's valence-band top lies 0.37 eV below r²SCAN's, and its conduction-band bottom 0.04 eV below r²SCAN's, whose gap is 3.52 eV with the supercell's settings. Unless it is said below, a deep level stays put while those edges move, so its depth changes by that edge's shift.", "Only its likeliest places were calculated, so a lower one may have been missed. Only the nearest neighbours are listed, so longer bonds may be left out. HSE06 often makes so wide a gap too narrow, by a few tenths of an eV or, in the widest, by over 2 eV, so levels may lie further from one edge or both than is given, and one just inside the true gap may be missed. The edges' error also passes into the formation energies of charged states, and of those with a shallow or localised carrier.", "The remaining notes are on the crystal's structure and ground state.", "The gap in r²SCAN is typically 20 to 30% too narrow, by our tests."], "caution": "Some of these results are doubtful; see the notes after them.", "values": {"host_band_gap_eV": 3.86, "stable_charges": [1, -1], "transition_levels": [{"charges": "+1/-1", "above_valence_band_eV": 2.29, "below_conduction_band_eV": 1.56}], "formation_energy_with_fermi_level_at_valence_band_top_eV": {"+1": -0.21, "0": 2.79, "-1": 4.37}, "formation_energy_with_fermi_level_in_mid_gap_eV": 1.71, "growth_for_these_energies": {"favours_the_defect": "most", "chemical_potentials_from_elements_at_0_K_eV": {"H": -0.71}, "in_equilibrium_with": ["H₂ gas at 1000 K and 1 bar"]}}, "structure": {"cell": {"a": 4.123, "c": 6.64}, "sites": [["Mg", "1a", 0, 0, 0], ["Mg", "1b", "1/3", "2/3", 0.4769], ["Se", "1a", 0, 0, 0.6111], ["S", "1b", "1/3", "2/3", 0.1073]], "relaxed_in": "r²SCAN", "starting_structure": "a calculated one from the Open Quantum Materials Database"}, "ground_state": {"method": "r²SCAN", "program": "our DFT code", "energy_above_hull_meV_per_atom": 21, "magnetic_order": "none"}, "notes_on_the_results": {"notes": ["The level (+1/−1) takes more than one electron at once (negative U), and there the charge 0 lies 0.71 eV higher.", "At a charge of +1, it has 1 S at 1.35 Å, and one Mg atom has moved 1.4 Å away from it. At a charge of −1, it has 3 Mg at 2.00 to 2.03 Å.", "At a charge of +1 at least one starting structure didn't settle, or rearranged the whole cell, and is left out.", "H₂ is taken as no richer than at 1000 K and 1 bar, and all else is at 0 K. Steam and hydrogen's other gaseous compounds are counted only as solids at 0 K, so in a crystal that hydrogen reduces easily the true formation energy is higher. With the Fermi level less than 0.21 eV above the valence-band top its energy is below zero, so it would form until it had pushed the Fermi level back."]}, "run_times": {"this_property": ["Our DFT code, r²SCAN single point (4 atoms, 144 k-points): 3 s on 4 vCPUs (AMD EPYC).", "Our DFT code, HSE06 single point with band energies (4 atoms, 75 k-points, bands at 1 k-point): 10 s on 16 vCPUs (AMD EPYC).", "Our DFT code, r²SCAN single point with band energies (4 atoms, 240 k-points, bands at 4 k-points): 6 s on 4 vCPUs (AMD EPYC).", "Our DFT code, r²SCAN DFPT Γ-point phonons, permittivity and Born charges with their ground state (4 atoms, 144 k-points, further k-points of its own for the field's response): 18 s on 4 vCPUs (AMD EPYC).", "pydefect, finite-size charge corrections, 11 runs: 2 to 3 s each on 4 vCPUs (AMD EPYC), summing to 27 s.", "Its runs, timed or not, include those on the perfect crystal, and any on an element, but not those behind its hull of competing phases."]}}